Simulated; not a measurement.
{"formula": "NiTiO3", "space_group": "R-3", "property": "magnetic order and moments", "units": {"net spin moment": "μB per formula unit", "spin moment of Ni": "μB"}, "notes": ["An atom's calculated moment is the spin within a sphere whose radius is about 0.4 of its shortest bond. That isn't what is measured: in an ionic crystal it leaves out part of the ion's spin, a tenth in one test. So no difference from a measured moment is worked out.", "The measured volume is a single paper's, mostly at room temperature, and other papers' can differ from it by 1 or 2%.", "A ground state's magnetic order is among collinear orders.", "A ground state's net spin moment is of the spins alone.", "A ground state's spin moment of Ni is of the spin within an atomic sphere.", "A hybrid's magnetic order is among a few collinear orders from r²SCAN's search.", "The starting structure is a measured one from the Crystallography Open Database, with 10 atoms in the primitive cell.", "The ground states with a U are in r²SCAN+U (U = 2.4 eV on Ni and 1.4 eV on Ti) and PBE+U (U = 6.2 eV on Ni).", "Each ground state has the lowest of a few collinear magnetic orders, which needn't be the real crystal's.", "A method without structure_from relaxed the crystal itself. Its time sums all of its runs on this crystal, with any search of magnetic orders. A method with structure_from starts from that ground state, whose runs its time leaves out, and so does one with relaxed_again_from, which then relaxes the crystal by its own method. Runs on elements and free atoms, which many crystals share, are mostly left out too. Machines differ, so like runs' times can differ severalfold. K-points are counted before symmetry."], "caution": "Some of these results are doubtful; see the notes after them.", "calculated": {"the local density approximation": [{"method": "LDA", "program": "our DFT code", "qualified_as": {"net spin moment": "in its own antiferromagnetic order"}, "values": {"magnetic order": "antiferromagnetic", "net spin moment": 0.0, "spin moment of Ni": 1.36}, "vCPU_hours": 1.0, "longest_run": "Our DFT code, LDA single point (10 atoms, 432 k-points, spin-polarised): 54 s on 4 vCPUs (Intel Xeon)"}], "GGAs": [{"method": "AM05", "program": "VASP 6.6.1", "qualified_as": {"net spin moment": "in its own antiferromagnetic order"}, "values": {"magnetic order": "antiferromagnetic", "net spin moment": 0.0, "spin moment of Ni": 1.43}}, {"method": "BLYP", "program": "our DFT code", "qualified_as": {"net spin moment": "in its own antiferromagnetic order"}, "values": {"magnetic order": "antiferromagnetic", "net spin moment": 0.0, "spin moment of Ni": 1.51}, "vCPU_hours": 0.76, "longest_run": "Our DFT code, BLYP relaxation (10 atoms, 98 k-points, spin-polarised, 8 steps): 2.1 min on 4 vCPUs (Intel Xeon)"}, {"method": "PBE", "program": "VASP 6.6.1", "qualified_as": {"net spin moment": "in its own antiferromagnetic order"}, "caution": "Some of these results are doubtful; see the notes after them.", "values": {"magnetic order": "antiferromagnetic", "net spin moment": 0.0, "spin moment of Ni": 1.5}}, {"method": "PBE", "program": "our DFT code", "qualified_as": {"net spin moment": "in its own antiferromagnetic order"}, "caution": "Some of these results are doubtful; see the notes after them.", "values": {"magnetic order": "antiferromagnetic", "net spin moment": 0.0, "spin moment of Ni": 1.5}, "vCPU_hours": 0.4, "longest_run": "Our DFT code, PBE relaxation (10 atoms, 98 k-points, spin-polarised, 8 steps): 68 s on 4 vCPUs (Intel Xeon)"}, {"method": "PBEsol", "program": "our DFT code", "qualified_as": {"net spin moment": "in its own antiferromagnetic order"}, "values": {"magnetic order": "antiferromagnetic", "net spin moment": 0.0, "spin moment of Ni": 1.45}, "vCPU_hours": 0.58, "longest_run": "Our DFT code, PBEsol single point (20 atoms, 64 k-points, spin-polarised, light settings): 41 s on 4 vCPUs (Intel Xeon)"}, {"method": "PBEsol", "program": "VASP 6.6.1", "qualified_as": {"net spin moment": "in its own antiferromagnetic order"}, "values": {"magnetic order": "antiferromagnetic", "net spin moment": 0.0, "spin moment of Ni": 1.45}}, {"method": "revPBE", "program": "our DFT code", "qualified_as": {"net spin moment": "in its own antiferromagnetic order"}, "values": {"magnetic order": "antiferromagnetic", "net spin moment": 0.0, "spin moment of Ni": 1.52}, "vCPU_hours": 0.76, "longest_run": "Our DFT code, revPBE single point with band energies (10 atoms, 432 k-points, bands at 22 k-points, spin-polarised): 2.2 min on 4 vCPUs (Intel Xeon)"}, {"method": "RPBE", "program": "our DFT code", "qualified_as": {"net spin moment": "in its own antiferromagnetic order"}, "values": {"magnetic order": "antiferromagnetic", "net spin moment": 0.0, "spin moment of Ni": 1.53}, "vCPU_hours": 0.58, "longest_run": "Our DFT code, RPBE relaxation (10 atoms, 98 k-points, spin-polarised, 8 steps): 2.4 min on 4 vCPUs (Intel Xeon)"}], "GGAs with dispersion forces": [{"method": "BEEF-vdW", "program": "VASP 6.6.1", "qualified_as": {"net spin moment": "in its own antiferromagnetic order"}, "caution": "Some of these results are doubtful; see the notes after them.", "values": {"magnetic order": "antiferromagnetic", "net spin moment": 0.0, "spin moment of Ni": 1.54}}, {"method": "optB86b-vdW", "program": "VASP 6.6.1", "qualified_as": {"net spin moment": "in its own antiferromagnetic order"}, "values": {"magnetic order": "antiferromagnetic", "net spin moment": 0.0, "spin moment of Ni": 1.47}}, {"method": "optB88-vdW", "program": "VASP 6.6.1", "qualified_as": {"net spin moment": "in its own antiferromagnetic order"}, "caution": "Some of these results are doubtful; see the notes after them.", "values": {"magnetic order": "antiferromagnetic", "net spin moment": 0.0, "spin moment of Ni": 1.49}}, {"method": "PBE+D3", "program": "our DFT code", "qualified_as": {"net spin moment": "in its own antiferromagnetic order"}, "caution": "Some of these results are doubtful; see the notes after them.", "values": {"magnetic order": "antiferromagnetic", "net spin moment": 0.0, "spin moment of Ni": 1.49}, "vCPU_hours": 0.47, "longest_run": "Our DFT code, PBE+D3 relaxation (10 atoms, 98 k-points, spin-polarised, 7 steps): 62 s on 4 vCPUs (Intel Xeon)", "notes_on_the_results": {"notes": ["D3's coefficients change steeply with this crystal's size, which may have given it a false cell, energy, modulus or magnetic order."]}}, {"method": "rev-vdW-DF2", "program": "VASP 6.6.1", "qualified_as": {"net spin moment": "in its own antiferromagnetic order"}, "values": {"magnetic order": "antiferromagnetic", "net spin moment": 0.0, "spin moment of Ni": 1.47}}, {"method": "revPBE+D3", "program": "our DFT code", "qualified_as": {"net spin moment": "in its own antiferromagnetic order"}, "caution": "Some of these results are doubtful; see the notes after them.", "values": {"magnetic order": "antiferromagnetic", "net spin moment": 0.0, "spin moment of Ni": 1.5}, "vCPU_hours": 0.68, "longest_run": "Our DFT code, revPBE+D3 relaxation (10 atoms, 98 k-points, spin-polarised, 4 steps): 80 s on 4 vCPUs (Intel Xeon)", "notes_on_the_results": {"notes": ["D3's coefficients change steeply with this crystal's size, which may have given it a false cell, energy, modulus or magnetic order."]}}, {"method": "rVV10", "program": "VASP 6.6.1", "qualified_as": {"net spin moment": "in its own antiferromagnetic order"}, "values": {"magnetic order": "antiferromagnetic", "net spin moment": 0.0, "spin moment of Ni": 1.5}}, {"method": "vdW-DF-cx", "program": "VASP 6.6.1", "qualified_as": {"net spin moment": "in its own antiferromagnetic order"}, "values": {"magnetic order": "antiferromagnetic", "net spin moment": 0.0, "spin moment of Ni": 1.46}}, {"method": "vdW-DF2", "program": "VASP 6.6.1", "qualified_as": {"net spin moment": "in its own antiferromagnetic order"}, "values": {"magnetic order": "antiferromagnetic", "net spin moment": 0.0, "spin moment of Ni": 1.52}}, {"method": "vdW-DF3-opt2", "program": "VASP 6.6.1", "qualified_as": {"net spin moment": "in its own antiferromagnetic order"}, "values": {"magnetic order": "antiferromagnetic", "net spin moment": 0.0, "spin moment of Ni": 1.47}}], "meta-GGAs": [{"method": "LAK", "program": "VASP 6.6.1", "qualified_as": {"net spin moment": "in its own antiferromagnetic order"}, "caution": "Some of these results are doubtful; see the notes after them.", "values": {"magnetic order": "antiferromagnetic", "net spin moment": 0.0, "spin moment of Ni": 1.68}}, {"method": "MS2", "program": "VASP 6.6.1", "qualified_as": {"net spin moment": "in its own antiferromagnetic order"}, "caution": "Some of these results are doubtful; see the notes after them.", "values": {"magnetic order": "antiferromagnetic", "net spin moment": 0.0, "spin moment of Ni": 1.61}}, {"method": "revTPSS", "program": "VASP 6.6.1", "qualified_as": {"net spin moment": "in its own antiferromagnetic order"}, "caution": "Some of these results are doubtful; see the notes after them.", "values": {"magnetic order": "antiferromagnetic", "net spin moment": 0.0, "spin moment of Ni": 1.54}}, {"method": "r²SCAN", "program": "our DFT code", "qualified_as": {"net spin moment": "in its own antiferromagnetic order"}, "values": {"magnetic order": "antiferromagnetic", "net spin moment": 0.0, "spin moment of Ni": 1.62}, "vCPU_hours": 0.69, "longest_run": "Our DFT code, r²SCAN single point (10 atoms, 4×4×4 k-mesh, spin-polarised, light settings): 28 s on 4 vCPUs (Intel Xeon)"}, {"method": "r²SCAN", "program": "VASP 6.6.1", "qualified_as": {"net spin moment": "in its own antiferromagnetic order"}, "values": {"magnetic order": "antiferromagnetic", "net spin moment": 0.0, "spin moment of Ni": 1.63}}, {"method": "r²SCAN", "program": "ABINIT 10.8.3", "qualified_as": {"net spin moment": "in its own antiferromagnetic order"}, "values": {"magnetic order": "antiferromagnetic", "net spin moment": 0.0, "spin moment of Ni": 1.63}}, {"method": "r²SCAN+D3", "program": "our DFT code", "qualified_as": {"net spin moment": "in its own antiferromagnetic order"}, "values": {"magnetic order": "antiferromagnetic", "net spin moment": 0.0, "spin moment of Ni": 1.62}, "vCPU_hours": 0.97, "longest_run": "Our DFT code, r²SCAN+D3 single point (20 atoms, 32 k-points, spin-polarised, light settings): 48 s on 4 vCPUs (Intel Xeon)"}, {"method": "r²SCAN+D4", "program": "our DFT code", "qualified_as": {"net spin moment": "in its own antiferromagnetic order"}, "values": {"magnetic order": "antiferromagnetic", "net spin moment": 0.0, "spin moment of Ni": 1.62}, "vCPU_hours": 0.96, "longest_run": "Our DFT code, r²SCAN+D4 single point (10 atoms, 98 k-points, spin-polarised): 44 s on 4 vCPUs (Intel Xeon)"}, {"method": "r²SCAN+rVV10", "program": "our DFT code", "qualified_as": {"net spin moment": "in its own antiferromagnetic order"}, "values": {"magnetic order": "antiferromagnetic", "net spin moment": 0.0, "spin moment of Ni": 1.62}, "vCPU_hours": 1.5, "longest_run": "Our DFT code, r²SCAN+rVV10 relaxation (10 atoms, 98 k-points, spin-polarised, 8 steps): 55 s on 16 vCPUs (Intel Xeon)"}], "functionals with a Hubbard U": [{"method": "PBE+U", "program": "our DFT code", "qualified_as": {"net spin moment": "in its own antiferromagnetic order"}, "values": {"magnetic order": "antiferromagnetic", "net spin moment": 0.0, "spin moment of Ni": 1.71}, "vCPU_hours": 0.45, "longest_run": "Our DFT code, PBE+U single point (10 atoms, 432 k-points, spin-polarised): 1.7 min on 4 vCPUs (Intel Xeon)"}, {"method": "r²SCAN+U", "program": "our DFT code", "qualified_as": {"net spin moment": "in its own antiferromagnetic order"}, "values": {"magnetic order": "antiferromagnetic", "net spin moment": 0.0, "spin moment of Ni": 1.69}, "vCPU_hours": 1.2, "longest_run": "Our DFT code, r²SCAN+U single point (10 atoms, 8×8×8 k-mesh, spin-polarised): 85 s on 16 vCPUs (Intel Xeon)"}, {"method": "PBEsol with its own U and V", "program": "our DFT code", "structure_from": "r²SCAN+U", "calculation": "linear response for U and V", "magnetic_order_of_its_ground_state": "antiferromagnetic", "values": {"spin moment of Ni": 1.71}, "vCPU_hours": 21, "longest_run": "Our DFT code, PBEsol+U+V self-consistent Hubbard parameters by DFPT with ground states and bands (20 atoms, 16 k-points, 4-point q-mesh, spin-polarised): 39 min on 32 vCPUs (Intel Xeon)"}, {"method": "r²SCAN with its own U and V", "program": "our DFT code", "structure_from": "r²SCAN+U", "calculation": "linear response for U and V in r²SCAN", "magnetic_order_of_its_ground_state": "antiferromagnetic", "values": {"spin moment of Ni": 1.76}, "vCPU_hours": 89, "longest_run": "Our DFT code, r²SCAN+U+V self-consistent Hubbard parameters by finite-difference linear response in the cell and a supercell, with ground states and bands (160 atoms, 4 k-points, spin-polarised): 89 min on 60 vCPUs (AMD EPYC)"}], "hybrid functionals": [{"method": "B3LYP", "program": "our DFT code", "qualified_as": {"net spin moment": "in its own antiferromagnetic order"}, "values": {"magnetic order": "antiferromagnetic", "net spin moment": 0.0, "spin moment of Ni": 1.68}, "vCPU_hours": 5.5, "longest_run": "Our DFT code, B3LYP relaxation (20 atoms, 32 k-points, spin-polarised, 8 steps): 6.9 min on 16 vCPUs (Intel Xeon)"}, {"method": "HSE06", "program": "our DFT code", "qualified_as": {"net spin moment": "in its own antiferromagnetic order"}, "values": {"magnetic order": "antiferromagnetic", "net spin moment": 0.0, "spin moment of Ni": 1.71}, "vCPU_hours": 5.4, "longest_run": "Our DFT code, HSE06 relaxation (20 atoms, 32 k-points, spin-polarised, 5 steps): 7.2 min on 16 vCPUs (Intel Xeon)"}, {"method": "HSE06+D3", "program": "our DFT code", "qualified_as": {"net spin moment": "in its own antiferromagnetic order"}, "caution": "Some of these results are doubtful; see the notes after them.", "values": {"magnetic order": "antiferromagnetic", "net spin moment": 0.0, "spin moment of Ni": 1.7}, "vCPU_hours": 11, "longest_run": "Our DFT code, HSE06+D3 relaxation (20 atoms, 32 k-points, spin-polarised, 6 steps): 23 min on 16 vCPUs (Intel Xeon)", "notes_on_the_results": {"notes": ["D3's coefficients change steeply with this crystal's size, which may have given it a false cell, energy, modulus or magnetic order."]}}, {"method": "HSEsol", "program": "our DFT code", "qualified_as": {"net spin moment": "in its own antiferromagnetic order"}, "values": {"magnetic order": "antiferromagnetic", "net spin moment": 0.0, "spin moment of Ni": 1.69}, "vCPU_hours": 6.7, "longest_run": "Our DFT code, HSEsol relaxation (20 atoms, 32 k-points, spin-polarised, 6 steps): 7.7 min on 16 vCPUs (Intel Xeon)"}, {"method": "PBE0", "program": "our DFT code", "qualified_as": {"net spin moment": "in its own antiferromagnetic order"}, "values": {"magnetic order": "antiferromagnetic", "net spin moment": 0.0, "spin moment of Ni": 1.71}, "vCPU_hours": 4.6, "longest_run": "Our DFT code, PBE0 relaxation (20 atoms, 32 k-points, spin-polarised, 5 steps): 5.1 min on 16 vCPUs (Intel Xeon)"}, {"method": "r²SCAN0", "program": "our DFT code", "qualified_as": {"net spin moment": "in its own antiferromagnetic order"}, "values": {"magnetic order": "antiferromagnetic", "net spin moment": 0.0, "spin moment of Ni": 1.74}, "vCPU_hours": 10, "longest_run": "Our DFT code, r²SCAN0 relaxation (10 atoms, 4×4×4 k-mesh, spin-polarised, 6 steps): 7.2 min on 16 vCPUs (Intel Xeon)"}, {"method": "r²SCANh", "program": "our DFT code", "qualified_as": {"net spin moment": "in its own antiferromagnetic order"}, "values": {"magnetic order": "antiferromagnetic", "net spin moment": 0.0, "spin moment of Ni": 1.68}, "vCPU_hours": 4.8, "longest_run": "Our DFT code, r²SCANh relaxation (20 atoms, 32 k-points, spin-polarised, 5 steps): 3.8 min on 16 vCPUs (Intel Xeon)"}]}, "without_a_value": [{"methods": ["SCAN in VASP"], "why": "Our set-up doesn't run it."}, {"methods": ["r²SCAN-L in VASP"], "why": "Our set-up doesn't run it."}, {"methods": ["OFR2 in VASP"], "why": "Our set-up doesn't run it."}], "notes_on_the_results": {"notes_on_several_methods": [{"methods": ["PBE", "BEEF-vdW", "optB88-vdW", "LAK", "MS2", "revTPSS", "r²SCAN in ABINIT 10.8.3"], "note": "The order that is lowest in the list has no final run to set against this one, so the pattern of the opposed spins is in doubt."}]}}